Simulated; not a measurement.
{"formula": "Mg6AgGa3", "space_group": "P2_1/m", "property": "relaxed structure and formation energy", "method": {"name": "r²SCAN", "program": "dft", "known_error": "On alloys and other crystals with few anions or none in our tests, it missed measured formation enthalpies by 0.05 eV per atom and volumes by 1.5% on average. Its competing phases and elements may have used any of our builds. Put on one zero, their energies agreed within 0.13 meV per atom in nine of ten, but about one magnetic run in fifty ended in another state."}, "notes": ["A learned potential took the relaxation's first steps, and DFT finished it. No distortion of lower symmetry was looked for, except any that an order of spins or orbitals brings, so the crystal may be unstable against one.", "The hull is built from a list of measured and predicted phases of these elements, in the same method. Most of those were relaxed by a learned potential and then loosely by DFT, which in a few left the potential's cell as it was.", "In our tests the cohesive energies of 22 transition metals missed by 0.4 eV per atom on average, and a compound carries its elements' errors in proportion.", "The states at the Fermi level are averaged over about 0.1 eV.", "A label such as Mg1 counts that element's sites, in the structure's order.", "The formation energy is relative to hcp Mg, fcc Ag and α-Ga.", "Our list of phases has no other structure of this formula, so none was compared."], "structure": {"cell": {"a": 7.998, "b": 4.852, "c": 10.585, "beta": 111.78}, "sites": [["Mg", "2e", 0.0304, 0.25, 0.4259], ["Mg", "2e", 0.2457, 0.25, 0.0108], ["Mg", "2e", 0.3491, 0.25, 0.3374], ["Mg", "2e", 0.412, 0.25, 0.6363], ["Mg", "2e", 0.6509, 0.25, 0.2061], ["Mg", "2e", 0.8336, 0.25, 0.8336], ["Ag", "2e", 0.5436, 0.25, 0.9225], ["Ga", "2e", 0.1062, 0.25, 0.7229], ["Ga", "2e", 0.728, 0.25, 0.5262], ["Ga", "2e", 0.9598, 0.25, 0.1328]], "relaxed_in": "r²SCAN", "before_relaxation": {"source": "a calculated one from the Alexandria database", "space_group": "P2_1/m", "cell": {"a": 8.14, "b": 4.837, "c": 10.64, "beta": 110.28}, "sites": [["Mg", "2e", 0.0337, 0.25, 0.4254], ["Mg", "2e", 0.2467, 0.25, 0.0095], ["Mg", "2e", 0.3536, 0.25, 0.3366], ["Mg", "2e", 0.4087, 0.25, 0.6328], ["Mg", "2e", 0.6526, 0.25, 0.204], ["Mg", "2e", 0.831, 0.25, 0.8306], ["Ag", "2e", 0.5386, 0.25, 0.9186], ["Ga", "2e", 0.107, 0.25, 0.7225], ["Ga", "2e", 0.7269, 0.25, 0.5266], ["Ga", "2e", 0.9625, 0.25, 0.1289]]}}, "values": {"formation_energy_eV_per_atom": -0.123, "energy_above_hull_meV_per_atom": 46, "cohesive_energy_eV_per_atom": 2.29, "band_gap_eV": 0.0, "states_at_fermi_level_per_eV_per_atom": 0.33, "unenhanced_sommerfeld_coefficient_mJ_per_K2_per_mol_of_atoms": 0.77, "density_g_per_cm3": 4.03, "volume_Å3_per_atom": 19.07, "magnetic_order": "none", "dimensions_of_bonding": 3, "is_polar": false, "nearest_neighbours_Å": {"Mg–Ag": 2.8, "Mg–Ga": 2.83}, "neighbours": {"Mg1": "7 Ga at 2.88 to 3.02 Å and 5 Mg at 3.02 to 3.06 Å [anticuboctahedron]", "Mg2": "4 Ga (1 at 2.83, 2 at 3.01 and 1 at 3.02 Å), 3 Ag (1 at 2.86 and 2 at 2.89 Å) and 5 Mg (4 at 3.13 and 1 at 3.24 Å)", "Mg3": "4 Ga (1 at 2.95, 2 at 3.00 and 1 at 3.06 Å) and 8 Mg at 3.01 to 3.24 Å [anticuboctahedron]", "Mg4": "1 Ag at 2.81 Å, 4 Ga (1 at 2.91, 2 at 2.94 and 1 at 3.15 Å) and 7 Mg at 3.01 to 3.24 Å [anticuboctahedron]", "Mg5": "3 Ag (1 at 2.80 and 2 at 2.93 Å), 4 Ga (1 at 2.85, 2 at 3.02 and 1 at 3.21 Å) and 5 Mg at 3.06 to 3.20 Å", "Mg6": "1 Ag at 2.81 Å, 5 Ga at 2.83 to 3.04 Å and 6 Mg (2 at 3.06, 3 at 3.13 and 1 at 3.24 Å) [anticuboctahedron]", "Ag": "8 Mg at 2.80 to 2.93 Å, 2 Ag at 3.15 Å and 2 Ga at 3.25 and 3.35 Å [distorted anticuboctahedron]", "Ga1": "8 Mg at 2.83 to 3.02 Å, 3 Ga (1 at 2.97 and 2 at 3.02 Å) and 1 Ag at 3.35 Å [anticuboctahedron]", "Ga2": "11 Mg at 2.94 to 3.21 Å and 1 Ga at 2.97 Å [anticuboctahedron]", "Ga3": "9 Mg at 2.85 to 3.06 Å, 2 Ga at 3.02 Å and 1 Ag at 3.25 Å [anticuboctahedron]"}, "lowest_mixture_of_other_formulas": [{"formula": "Mg2Ga", "space_group": "P-62c", "share_of_atoms": 0.6, "formation_energy_eV_per_atom": -0.154, "structure_is_from": "the Materials Project"}, {"formula": "MgAg", "space_group": "Pm-3m", "share_of_atoms": 0.2, "formation_energy_eV_per_atom": -0.211, "structure_is_from": "the Materials Project"}, {"formula": "MgGa", "space_group": "Cmcm", "share_of_atoms": 0.2, "formation_energy_eV_per_atom": -0.173, "structure_is_by_analogy": true}], "energy_above_that_mixture_meV_per_atom": 46}, "notes_on_the_results": {"notes": ["No moments survive from a start with parallel spins."]}, "run_times": {"relaxation_and_ground_state": ["The learned potential PET-MAD, first guess at the structure, which DFT may not use (20 atoms): 20 s on 4 vCPUs (Intel Xeon).", "r²SCAN single point (20 atoms, 32 k-points, spin-polarised): 19 s on 4 vCPUs (AMD EPYC).", "r²SCAN single point, 3 runs (20 atoms): from 13 s (96 k-points, light settings) to 23 s (96 k-points, spin-polarised, light settings) on 16 vCPUs (Intel Xeon), summing to 55 s.", "r²SCAN relaxation, 2 runs (20 atoms): 32 s (96 k-points, 10 steps) and 52 s (240 k-points, 5 steps) on 16 vCPUs (Intel Xeon).", "r²SCAN single point with band energies (20 atoms, 120 k-points, bands at 198 k-points): 18 s on 16 vCPUs (AMD EPYC).", "Together these used 44 vCPU-minutes."]}}